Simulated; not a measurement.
{"material": "amorphous Sn₀.₆Hf₀.₄O₁.₄₅N₀.₃₆ on GaN", "family": "amorphous insulators on GaN and silicon carbide", "design": {"channel": "GaN", "host": "Sn", "guest": "Hf", "share": 0.4, "nitrogen": 0.2}, "what": "one periodic stack of amorphous Sn₀.₆Hf₀.₄O₁.₄₅N₀.₃₆ and GaN(0001), with two interfaces", "formula": "Ga120Hf16Sn24H18N136O65", "method": "Quenched from the melt with the learned potential PET-MAD, and partly relaxed in r²SCAN with the channel's inner planes held. The barriers use this stack's line-up, HSE06 edges for the channel, and dielectric-dependent PBE0 edges for the vibrating glass. The channel is two mirrored halves, whose backs are capped with hydrogen and face each other across a gap.", "check_against_measurements": {"summary": "Barriers for holes were compared with 18 photoemission values from three groups, mostly of simple oxides on GaN. A change of insulator within one group's values was 0.63 eV off, against 1.03 eV for predicting no change, but among the metal oxides alone it was hardly better than predicting no change. Barriers for electrons failed the same check (1.6 eV off, no better than no change), and oxynitrides, the interface's own dipole and the other properties are unchecked.", "properties": {"barrier for holes": {"bar": "missed, with an error in a change of 0.63 eV, where 0.5 was allowed and predicting no change gives 1.03", "least_change_taken_as_resolved": "0.65 eV"}}, "failed": {"barrier for electrons": "an error in a change of 1.63 eV, against a bar of 0.50 and 1.60 for predicting no change"}}, "caveats": ["By our own rule, a cell is partly crystallised if its cations' strongest Bragg peak is over half a perfect crystal's. Glassy ones have 0.15 to 0.4 of it, and some lie between.", "The hybrid's gaps of these glasses can miss those of real films by about 2 eV either way. Silica's is 9.9 eV against a measured 8.9 (Afanas'ev and Stesmans, 2000), and MgO's barriers on GaN are 2.3 eV for holes and 0.1 for electrons, against a measured 1.2 and 2.8 (Supardan and colleagues, 2019)."], "caution": "Some of these results are doubtful; see the notes after them.", "quench_ps": 13.8, "partly_crystallised": false, "strongest_bragg_peak_of_the_cations": 0.274, "barriers_ev": {"electrons": -0.52, "holes": 0.064}, "r2scan_gap_at_one_k_point_ev": 1.394, "largest_force_left_ev_angstrom": 0.09, "structure_from_learned_potential": {"lattice_angstrom": [[9.567, 5.524, 0.0], [-9.567, 5.524, 0.0], [0.0, 0.0, 46.969]], "sites_fractional": [["Ga", 0.996, 0.4995, 0.5975], ["Ga", 0.1714, 0.8375, 0.5963], ["Ga", 0.9982, 0.999, 0.5972], ["Ga", 0.1623, 0.3345, 0.5962], ["Ga", 0.33, 0.6674, 0.5992], ["Ga", 0.3305, 0.1699, 0.6002], ["Ga", 0.4951, 0.5007, 0.5989], ["Ga", 0.665, 0.8342, 0.5951], ["Ga", 0.4995, 0.0033, 0.5975], ["Ga", 0.6643, 0.3368, 0.598], ["Ga", 0.8337, 0.6685, 0.5965], ["Ga", 0.8322, 0.168, 0.5963], ["N", 0.1641, 0.6654, 0.5843], ["N", 0.3363, 0.0061, 0.5833], ["N", 0.1649, 0.1684, 0.5839], ["N", 0.3303, 0.5029, 0.5838], ["N", 0.4956, 0.834, 0.5844], ["N", 0.4965, 0.3356, 0.5843], ["N", 0.6655, 0.6667, 0.5835], ["N", 0.8329, 0.0015, 0.5831], ["N", 0.6659, 0.1689, 0.5838], ["N", 0.8311, 0.5008, 0.5836], ["N", 0.001, 0.8326, 0.5832], ["N", 0.9954, 0.3344, 0.583], ["Ga", 0.1666, 0.6662, 0.5425], ["Ga", 0.3342, 0.0018, 0.5422], ["Ga", 0.1673, 0.1669, 0.5425], ["Ga", 0.3336, 0.5009, 0.5424], ["Ga", 0.4984, 0.8332, 0.5423], ["Ga", 0.499, 0.3333, 0.5429], ["Ga", 0.6662, 0.6656, 0.5421], ["Ga", 0.834, 0.0006, 0.5418], ["Ga", 0.6664, 0.1671, 0.5423], ["Ga", 0.8329, 0.4997, 0.5422], ["Ga", 0.0002, 0.833, 0.542], ["Ga", 0.9995, 0.3337, 0.5418], ["N", 0.0, 0.5, 0.5284], ["N", 0.1667, 0.8333, 0.5284], ["N", 0.0, 0.0, 0.5284], ["N", 0.1667, 0.3333, 0.5284], ["N", 0.3333, 0.6667, 0.5284], ["N", 0.3333, 0.1667, 0.5284], ["N", 0.5, 0.5, 0.5284], ["N", 0.6667, 0.8333, 0.5284], ["N", 0.5, 0.0, 0.5284], ["N", 0.6667, 0.3333, 0.5284], ["N", 0.8333, 0.6667, 0.5284], ["N", 0.8333, 0.1667, 0.5284], ["Ga", 0.0, 0.5, 0.4868], ["Ga", 0.1667, 0.8333, 0.4868], ["Ga", 0.0, 0.0, 0.4868], ["Ga", 0.1667, 0.3333, 0.4868], ["Ga", 0.3333, 0.6667, 0.4868], ["Ga", 0.3333, 0.1667, 0.4868], ["Ga", 0.5, 0.5, 0.4868], ["Ga", 0.6667, 0.8333, 0.4868], ["Ga", 0.5, 0.0, 0.4868], ["Ga", 0.6667, 0.3333, 0.4868], ["Ga", 0.8333, 0.6667, 0.4868], ["Ga", 0.8333, 0.1667, 0.4868], ["N", 0.1667, 0.6667, 0.4731], ["N", 0.3333, 1.0, 0.4731], ["N", 0.1667, 0.1667, 0.4731], ["N", 0.3333, 0.5, 0.4731], ["N", 0.5, 0.8333, 0.4731], ["N", 0.5, 0.3333, 0.4731], ["N", 0.6667, 0.6667, 0.4731], ["N", 0.8333, 1.0, 0.4731], ["N", 0.6667, 0.1667, 0.4731], ["N", 0.8333, 0.5, 0.4731], ["N", 0.0, 0.8333, 0.4731], ["N", 1.0, 0.3333, 0.4731], ["Ga", 0.1667, 0.6667, 0.4315], ["Ga", 0.3333, 1.0, 0.4315], ["Ga", 0.1667, 0.1667, 0.4315], ["Ga", 0.3333, 0.5, 0.4315], ["Ga", 0.5, 0.8333, 0.4315], ["Ga", 0.5, 0.3333, 0.4315], ["Ga", 0.6667, 0.6667, 0.4315], ["Ga", 0.8333, 1.0, 0.4315], ["Ga", 0.6667, 0.1667, 0.4315], ["Ga", 0.8333, 0.5, 0.4315], ["Ga", 0.0, 0.8333, 0.4315], ["Ga", 1.0, 0.3333, 0.4315], ["N", 0.0, 0.5, 0.4178], ["N", 0.1667, 0.8333, 0.4178], ["N", 0.0, 0.0, 0.4178], ["N", 0.1667, 0.3333, 0.4178], ["N", 0.3333, 0.6667, 0.4178], ["N", 0.3333, 0.1667, 0.4178], ["N", 0.5, 0.5, 0.4178], ["N", 0.6667, 0.8333, 0.4178], ["N", 0.5, 0.0, 0.4178], ["N", 0.6667, 0.3333, 0.4178], ["N", 0.8333, 0.6667, 0.4178], ["N", 0.8333, 0.1667, 0.4178], ["Ga", 0.0, 0.5, 0.3762], ["Ga", 0.1667, 0.8333, 0.3762], ["Ga", 0.0, 0.0, 0.3762], ["Ga", 0.1667, 0.3333, 0.3762], ["Ga", 0.3333, 0.6667, 0.3762], ["Ga", 0.3333, 0.1667, 0.3762], ["Ga", 0.5, 0.5, 0.3762], ["Ga", 0.6667, 0.8333, 0.3762], ["Ga", 0.5, 0.0, 0.3762], ["Ga", 0.6667, 0.3333, 0.3762], ["Ga", 0.8333, 0.6667, 0.3762], ["Ga", 0.8333, 0.1667, 0.3762], ["N", 0.1667, 0.6667, 0.3626], ["N", 0.3333, 1.0, 0.3626], ["N", 0.1667, 0.1667, 0.3626], ["N", 0.3333, 0.5, 0.3626], ["N", 0.5, 0.8333, 0.3626], ["N", 0.5, 0.3333, 0.3626], ["N", 0.6667, 0.6667, 0.3626], ["N", 0.8333, 1.0, 0.3626], ["N", 0.6667, 0.1667, 0.3626], ["N", 0.8333, 0.5, 0.3626], ["N", 0.0, 0.8333, 0.3626], ["N", 1.0, 0.3333, 0.3626], ["H", 0.3333, 1.0, 0.3408], ["H", 0.1667, 0.1667, 0.3408], ["H", 0.3333, 0.5, 0.3408], ["H", 0.5, 0.8333, 0.3408], ["H", 0.6667, 0.6667, 0.3408], ["H", 0.6667, 0.1667, 0.3408], ["H", 0.8333, 0.5, 0.3408], ["H", 0.0, 0.8333, 0.3408], ["H", 1.0, 0.3333, 0.3408], ["Ga", 0.9945, 0.4938, 0.9991], ["Ga", 0.1666, 0.8315, 0.0006], ["Ga", 0.999, 0.9963, 0.9996], ["Ga", 0.1679, 0.3335, 0.9985], ["Ga", 0.3346, 0.6633, 0.9991], ["Ga", 0.3332, 0.163, 0.9994], ["Ga", 0.4971, 0.4971, 0.0002], ["Ga", 0.6659, 0.8302, 1.0], ["Ga", 0.4999, 0.9974, 0.9994], ["Ga", 0.6651, 0.3299, 0.0024], ["Ga", 0.8338, 0.6637, 0.0003], ["Ga", 0.8333, 0.1616, 0.9995], ["N", 0.1647, 0.6617, 0.0121], ["N", 0.3327, 0.9966, 0.0139], ["N", 0.1655, 0.1653, 0.0124], ["N", 0.3317, 0.4987, 0.0139], ["N", 0.4982, 0.8297, 0.0136], ["N", 0.4971, 0.3308, 0.0144], ["N", 0.6662, 0.6625, 0.0132], ["N", 0.8341, 0.9969, 0.0142], ["N", 0.6668, 0.1619, 0.0135], ["N", 0.8334, 0.4981, 0.0146], ["N", 0.0007, 0.8312, 0.0139], ["N", 0.9994, 0.3305, 0.0132], ["Ga", 0.1665, 0.6657, 0.0545], ["Ga", 0.3337, 0.9999, 0.0551], ["Ga", 0.1665, 0.1668, 0.0544], ["Ga", 0.333, 0.4999, 0.0551], ["Ga", 0.4998, 0.8329, 0.0549], ["Ga", 0.4992, 0.3331, 0.0554], ["Ga", 0.6665, 0.6661, 0.0549], ["Ga", 0.8337, 0.9998, 0.0551], ["Ga", 0.6669, 0.1653, 0.0551], ["Ga", 0.834, 0.5002, 0.0555], ["Ga", 0.0003, 0.8335, 0.0553], ["Ga", 0.0001, 0.3329, 0.0546], ["N", 0.0, 0.5, 0.0689], ["N", 0.1667, 0.8333, 0.0689], ["N", 0.0, 0.0, 0.0689], ["N", 0.1667, 0.3333, 0.0689], ["N", 0.3333, 0.6667, 0.0689], ["N", 0.3333, 0.1667, 0.0689], ["N", 0.5, 0.5, 0.0689], ["N", 0.6667, 0.8333, 0.0689], ["N", 0.5, 0.0, 0.0689], ["N", 0.6667, 0.3333, 0.0689], ["N", 0.8333, 0.6667, 0.0689], ["N", 0.8333, 0.1667, 0.0689], ["Ga", 0.0, 0.5, 0.1106], ["Ga", 0.1667, 0.8333, 0.1106], ["Ga", 0.0, 0.0, 0.1106], ["Ga", 0.1667, 0.3333, 0.1106], ["Ga", 0.3333, 0.6667, 0.1106], ["Ga", 0.3333, 0.1667, 0.1106], ["Ga", 0.5, 0.5, 0.1106], ["Ga", 0.6667, 0.8333, 0.1106], ["Ga", 0.5, 0.0, 0.1106], ["Ga", 0.6667, 0.3333, 0.1106], ["Ga", 0.8333, 0.6667, 0.1106], ["Ga", 0.8333, 0.1667, 0.1106], ["N", 0.1667, 0.6667, 0.1242], ["N", 0.3333, 1.0, 0.1242], ["N", 0.1667, 0.1667, 0.1242], ["N", 0.3333, 0.5, 0.1242], ["N", 0.5, 0.8333, 0.1242], ["N", 0.5, 0.3333, 0.1242], ["N", 0.6667, 0.6667, 0.1242], ["N", 0.8333, 1.0, 0.1242], ["N", 0.6667, 0.1667, 0.1242], ["N", 0.8333, 0.5, 0.1242], ["N", 0.0, 0.8333, 0.1242], ["N", 1.0, 0.3333, 0.1242], ["Ga", 0.1667, 0.6667, 0.1659], ["Ga", 0.3333, 1.0, 0.1659], ["Ga", 0.1667, 0.1667, 0.1659], ["Ga", 0.3333, 0.5, 0.1659], ["Ga", 0.5, 0.8333, 0.1659], ["Ga", 0.5, 0.3333, 0.1659], ["Ga", 0.6667, 0.6667, 0.1659], ["Ga", 0.8333, 1.0, 0.1659], ["Ga", 0.6667, 0.1667, 0.1659], ["Ga", 0.8333, 0.5, 0.1659], ["Ga", 0.0, 0.8333, 0.1659], ["Ga", 1.0, 0.3333, 0.1659], ["N", 0.0, 0.5, 0.1795], ["N", 0.1667, 0.8333, 0.1795], ["N", 0.0, 0.0, 0.1795], ["N", 0.1667, 0.3333, 0.1795], ["N", 0.3333, 0.6667, 0.1795], ["N", 0.3333, 0.1667, 0.1795], ["N", 0.5, 0.5, 0.1795], ["N", 0.6667, 0.8333, 0.1795], ["N", 0.5, 0.0, 0.1795], ["N", 0.6667, 0.3333, 0.1795], ["N", 0.8333, 0.6667, 0.1795], ["N", 0.8333, 0.1667, 0.1795], ["Ga", 0.0, 0.5, 0.2212], ["Ga", 0.1667, 0.8333, 0.2212], ["Ga", 0.0, 0.0, 0.2212], ["Ga", 0.1667, 0.3333, 0.2212], ["Ga", 0.3333, 0.6667, 0.2212], ["Ga", 0.3333, 0.1667, 0.2212], ["Ga", 0.5, 0.5, 0.2212], ["Ga", 0.6667, 0.8333, 0.2212], ["Ga", 0.5, 0.0, 0.2212], ["Ga", 0.6667, 0.3333, 0.2212], ["Ga", 0.8333, 0.6667, 0.2212], ["Ga", 0.8333, 0.1667, 0.2212], ["N", 0.1667, 0.6667, 0.2348], ["N", 0.3333, 1.0, 0.2348], ["N", 0.1667, 0.1667, 0.2348], ["N", 0.3333, 0.5, 0.2348], ["N", 0.5, 0.8333, 0.2348], ["N", 0.5, 0.3333, 0.2348], ["N", 0.6667, 0.6667, 0.2348], ["N", 0.8333, 1.0, 0.2348], ["N", 0.6667, 0.1667, 0.2348], ["N", 0.8333, 0.5, 0.2348], ["N", 0.0, 0.8333, 0.2348], ["N", 1.0, 0.3333, 0.2348], ["H", 0.3333, 1.0, 0.2565], ["H", 0.1667, 0.1667, 0.2565], ["H", 0.3333, 0.5, 0.2565], ["H", 0.5, 0.8333, 0.2565], ["H", 0.6667, 0.6667, 0.2565], ["H", 0.6667, 0.1667, 0.2565], ["H", 0.8333, 0.5, 0.2565], ["H", 0.0, 0.8333, 0.2565], ["H", 1.0, 0.3333, 0.2565], ["N", 0.7366, 0.8549, 0.6877], ["O", 0.602, 0.1839, 0.6958], ["O", 0.8627, 0.9152, 0.8562], ["O", 0.7153, 0.9815, 0.7338], ["O", 0.9599, 0.4598, 0.9598], ["O", 0.2252, 0.6038, 0.8489], ["Hf", 0.6897, 0.9927, 0.6618], ["O", 0.9886, 0.9696, 0.9601], ["N", 0.0213, 0.1225, 0.7988], ["O", 0.1735, 0.8318, 0.9599], ["Hf", 0.3925, 0.7812, 0.8281], ["N", 0.7735, 0.1461, 0.8421], ["Sn", 0.3459, 0.8371, 0.9408], ["O", 0.091, 0.076, 0.6913], ["O", 0.5051, 0.4376, 0.7706], ["Hf", 0.7278, 0.1736, 0.7296], ["Hf", 0.6659, 0.6764, 0.6592], ["O", 0.8359, 0.1647, 0.6365], ["Hf", 0.0045, 0.3256, 0.9348], ["Sn", 0.0111, 0.2718, 0.7726], ["Sn", 0.7768, 0.2957, 0.8692], ["O", 0.2468, 0.668, 0.6966], ["O", 0.2566, 0.0095, 0.7546], ["O", 0.9389, 0.8579, 0.74], ["O", 0.2205, 0.733, 0.7995], ["O", 0.9719, 0.4849, 0.6373], ["O", 0.1475, 0.3613, 0.6346], ["N", 0.1564, 0.391, 0.689], ["O", 0.8436, 0.3342, 0.9098], ["Sn", 0.1105, 0.5117, 0.721], ["O", 0.4875, 0.9194, 0.7944], ["N", 0.1102, 0.2524, 0.8586], ["N", 0.3249, 0.1525, 0.64], ["O", 0.6905, 0.9484, 0.9046], ["O", 0.9413, 0.4569, 0.691], ["O", 0.3971, 0.7307, 0.7476], ["Sn", 0.8138, 0.4827, 0.9367], ["Hf", 0.0428, 0.5844, 0.8199], ["Hf", 0.344, 0.5126, 0.9292], ["O", 0.6732, 0.8434, 0.6346], ["N", 0.2894, 0.7963, 0.9004], ["O", 0.1129, 0.6792, 0.7454], ["Hf", 0.2973, 0.8122, 0.6686], ["O", 0.8562, 0.1532, 0.9606], ["Sn", 0.647, 0.1043, 0.8074], ["O", 0.4962, 0.9912, 0.9604], ["O", 0.9494, 0.4708, 0.857], ["O", 0.8198, 0.6583, 0.6366], ["Sn", 0.8979, 0.9853, 0.7132], ["Sn", 0.9101, 0.5892, 0.6662], ["O", 0.5039, 0.88, 0.6842], ["Hf", 0.6586, 0.3994, 0.779], ["Sn", 0.5571, 0.7944, 0.7169], ["Sn", 0.1111, 0.6046, 0.8871], ["O", 0.3956, 0.9528, 0.8445], ["N", 0.2109, 0.4232, 0.7489], ["Hf", 0.3193, 0.8494, 0.7633], ["N", 0.356, 0.3364, 0.9083], ["Hf", 0.5527, 0.4528, 0.8774], ["O", 0.496, 0.5981, 0.6921], ["N", 0.6436, 0.4496, 0.9153], ["Hf", 0.1501, 0.9891, 0.6593], ["Sn", 0.255, 0.9187, 0.8731], ["O", 0.5814, 0.6571, 0.7427], ["Hf", 0.818, 0.9777, 0.9366], ["Sn", 0.167, 0.1849, 0.8943], ["Sn", 0.4194, 0.1285, 0.724], ["Sn", 0.0125, 0.8288, 0.9372], ["Sn", 0.9765, 0.3237, 0.6623], ["N", 0.161, 0.4802, 0.9097], ["O", 0.9714, 0.6532, 0.9108], ["O", 0.0018, 0.9749, 0.635], ["O", 0.172, 0.3648, 0.9596], ["O", 0.8684, 0.6618, 0.9616], ["O", 0.3188, 0.6718, 0.6398], ["O", 0.8766, 0.537, 0.7935], ["N", 0.4915, 0.5296, 0.6382], ["O", 0.6804, 0.8413, 0.9621], ["O", 0.375, 0.5921, 0.8067], ["Hf", 0.5044, 0.1746, 0.6575], ["O", 0.4649, 0.4797, 0.9614], ["O", 0.8369, 0.1519, 0.6906], ["O", 0.7637, 0.5493, 0.7448], ["O", 0.7221, 0.647, 0.8678], ["O", 0.9957, 0.1544, 0.9153], ["O", 0.0292, 0.8309, 0.7906], ["O", 0.0684, 0.7728, 0.6785], ["O", 0.4984, 0.6266, 0.9006], ["O", 0.5896, 0.2435, 0.8053], ["O", 0.6551, 0.3282, 0.6369], ["O", 0.4124, 0.4338, 0.8479], ["Sn", 0.203, 0.2687, 0.7155], ["O", 0.7824, 0.1755, 0.7751], ["Sn", 0.0717, 0.0083, 0.7705], ["Sn", 0.4843, 0.3237, 0.9413], ["N", 0.0368, 0.1382, 0.7415], ["O", 0.3404, 0.1591, 0.9608], ["O", 0.5599, 0.8089, 0.8467], ["O", 0.659, 0.34, 0.9639], ["O", 0.8575, 0.8296, 0.912], ["Sn", 0.3203, 0.503, 0.6592], ["Hf", 0.5888, 0.4996, 0.7202], ["Hf", 0.652, 0.7915, 0.88], ["O", 0.2081, 0.8557, 0.6345], ["O", 0.6185, 0.2796, 0.7451], ["O", 0.6213, 0.3271, 0.8622], ["O", 0.3283, 0.0039, 0.6866], ["N", 0.4036, 0.3014, 0.7128], ["N", 0.1273, 0.9743, 0.8947], ["Sn", 0.4021, 0.5544, 0.7671], ["O", 0.343, 0.669, 0.9585], ["N", 0.0772, 0.7433, 0.8551], ["Sn", 0.9465, 0.6931, 0.759], ["O", 0.7255, 0.5611, 0.6868], ["Sn", 0.9383, 0.1044, 0.8383], ["Sn", 0.93, 0.7878, 0.8735], ["Sn", 0.2413, 0.4307, 0.8359], ["O", 0.4851, 0.0044, 0.7403], ["O", 0.524, 0.0177, 0.6386], ["O", 0.0743, 0.4167, 0.8075], ["O", 0.9341, 0.3435, 0.7398]]}, "structure_after_r2scan": {"lattice_angstrom": [[9.567, 5.524, 0.0], [-9.567, 5.524, 0.0], [0.0, 0.0, 46.969]], "sites_fractional": [["Ga", 0.9971, 0.5002, 0.5975], ["Ga", 0.1726, 0.8376, 0.5967], ["Ga", 0.0003, 0.9996, 0.5973], ["Ga", 0.1634, 0.3348, 0.5962], ["Ga", 0.3313, 0.6674, 0.5989], ["Ga", 0.3319, 0.1695, 0.6002], ["Ga", 0.4966, 0.5007, 0.5989], ["Ga", 0.6667, 0.835, 0.5952], ["Ga", 0.5007, 0.0033, 0.5976], ["Ga", 0.6652, 0.3364, 0.5977], ["Ga", 0.8349, 0.6686, 0.5963], ["Ga", 0.8336, 0.1688, 0.5964], ["N", 0.1655, 0.6658, 0.5844], ["N", 0.3374, 0.0054, 0.5834], ["N", 0.1662, 0.169, 0.5841], ["N", 0.3316, 0.503, 0.5839], ["N", 0.4973, 0.8344, 0.5845], ["N", 0.498, 0.3359, 0.5843], ["N", 0.6669, 0.6676, 0.5837], ["N", 0.8345, 0.0023, 0.5834], ["N", 0.6668, 0.1687, 0.5839], ["N", 0.8323, 0.5009, 0.5837], ["N", 0.0027, 0.833, 0.5834], ["N", 0.997, 0.3352, 0.5832], ["Ga", 0.1666, 0.6664, 0.5425], ["Ga", 0.3344, 0.0017, 0.5423], ["Ga", 0.1675, 0.167, 0.5425], ["Ga", 0.3336, 0.5008, 0.5424], ["Ga", 0.4987, 0.8334, 0.5423], ["Ga", 0.499, 0.3333, 0.5429], ["Ga", 0.6663, 0.6658, 0.5421], ["Ga", 0.8342, 0.0007, 0.5419], ["Ga", 0.6664, 0.167, 0.5423], ["Ga", 0.833, 0.4998, 0.5421], ["Ga", 0.0005, 0.8332, 0.542], ["Ga", 0.9997, 0.3338, 0.5418], ["N", 0.0, 0.5, 0.5284], ["N", 0.1667, 0.8333, 0.5284], ["N", 0.0, 0.0, 0.5284], ["N", 0.1667, 0.3333, 0.5284], ["N", 0.3333, 0.6667, 0.5284], ["N", 0.3333, 0.1667, 0.5284], ["N", 0.5, 0.5, 0.5284], ["N", 0.6667, 0.8333, 0.5284], ["N", 0.5, 0.0, 0.5284], ["N", 0.6667, 0.3333, 0.5284], ["N", 0.8333, 0.6667, 0.5284], ["N", 0.8333, 0.1667, 0.5284], ["Ga", 0.0, 0.5, 0.4868], ["Ga", 0.1667, 0.8333, 0.4868], ["Ga", 0.0, 0.0, 0.4868], ["Ga", 0.1667, 0.3333, 0.4868], ["Ga", 0.3333, 0.6667, 0.4868], ["Ga", 0.3333, 0.1667, 0.4868], ["Ga", 0.5, 0.5, 0.4868], ["Ga", 0.6667, 0.8333, 0.4868], ["Ga", 0.5, 0.0, 0.4868], ["Ga", 0.6667, 0.3333, 0.4868], ["Ga", 0.8333, 0.6667, 0.4868], ["Ga", 0.8333, 0.1667, 0.4868], ["N", 0.1667, 0.6667, 0.4731], ["N", 0.3333, 1.0, 0.4731], ["N", 0.1667, 0.1667, 0.4731], ["N", 0.3333, 0.5, 0.4731], ["N", 0.5, 0.8333, 0.4731], ["N", 0.5, 0.3333, 0.4731], ["N", 0.6667, 0.6667, 0.4731], ["N", 0.8333, 1.0, 0.4731], ["N", 0.6667, 0.1667, 0.4731], ["N", 0.8333, 0.5, 0.4731], ["N", 0.0, 0.8333, 0.4731], ["N", 1.0, 0.3333, 0.4731], ["Ga", 0.1667, 0.6667, 0.4315], ["Ga", 0.3333, 1.0, 0.4315], ["Ga", 0.1667, 0.1667, 0.4315], ["Ga", 0.3333, 0.5, 0.4315], ["Ga", 0.5, 0.8333, 0.4315], ["Ga", 0.5, 0.3333, 0.4315], ["Ga", 0.6667, 0.6667, 0.4315], ["Ga", 0.8333, 1.0, 0.4315], ["Ga", 0.6667, 0.1667, 0.4315], ["Ga", 0.8333, 0.5, 0.4315], ["Ga", 0.0, 0.8333, 0.4315], ["Ga", 1.0, 0.3333, 0.4315], ["N", 0.0, 0.5, 0.4178], ["N", 0.1667, 0.8333, 0.4178], ["N", 0.0, 0.0, 0.4178], ["N", 0.1667, 0.3333, 0.4178], ["N", 0.3333, 0.6667, 0.4178], ["N", 0.3333, 0.1667, 0.4178], ["N", 0.5, 0.5, 0.4178], ["N", 0.6667, 0.8333, 0.4178], ["N", 0.5, 0.0, 0.4178], ["N", 0.6667, 0.3333, 0.4178], ["N", 0.8333, 0.6667, 0.4178], ["N", 0.8333, 0.1667, 0.4178], ["Ga", 0.0, 0.5, 0.3762], ["Ga", 0.1667, 0.8333, 0.3762], ["Ga", 0.0, 0.0, 0.3762], ["Ga", 0.1667, 0.3333, 0.3762], ["Ga", 0.3333, 0.6667, 0.3762], ["Ga", 0.3333, 0.1667, 0.3762], ["Ga", 0.5, 0.5, 0.3762], ["Ga", 0.6667, 0.8333, 0.3762], ["Ga", 0.5, 0.0, 0.3762], ["Ga", 0.6667, 0.3333, 0.3762], ["Ga", 0.8333, 0.6667, 0.3762], ["Ga", 0.8333, 0.1667, 0.3762], ["N", 0.1667, 0.6667, 0.3626], ["N", 0.3333, 1.0, 0.3626], ["N", 0.1667, 0.1667, 0.3626], ["N", 0.3333, 0.5, 0.3626], ["N", 0.5, 0.8333, 0.3626], ["N", 0.5, 0.3333, 0.3626], ["N", 0.6667, 0.6667, 0.3626], ["N", 0.8333, 1.0, 0.3626], ["N", 0.6667, 0.1667, 0.3626], ["N", 0.8333, 0.5, 0.3626], ["N", 0.0, 0.8333, 0.3626], ["N", 1.0, 0.3333, 0.3626], ["H", 0.3333, 1.0, 0.3408], ["H", 0.1667, 0.1667, 0.3408], ["H", 0.3333, 0.5, 0.3408], ["H", 0.5, 0.8333, 0.3408], ["H", 0.6667, 0.6667, 0.3408], ["H", 0.6667, 0.1667, 0.3408], ["H", 0.8333, 0.5, 0.3408], ["H", 0.0, 0.8333, 0.3408], ["H", 1.0, 0.3333, 0.3408], ["Ga", 0.9959, 0.4956, 0.9993], ["Ga", 0.1678, 0.8328, 0.0008], ["Ga", 0.0006, 0.998, 0.9998], ["Ga", 0.1697, 0.3357, 0.9987], ["Ga", 0.3365, 0.6652, 0.9993], ["Ga", 0.3343, 0.1642, 0.9994], ["Ga", 0.4984, 0.4987, 0.0004], ["Ga", 0.6675, 0.8321, 0.9999], ["Ga", 0.5016, 0.9994, 0.9995], ["Ga", 0.6664, 0.3315, 0.0025], ["Ga", 0.8347, 0.6647, 0.0005], ["Ga", 0.8351, 0.1638, 0.9997], ["N", 0.1664, 0.6633, 0.0121], ["N", 0.334, 0.9981, 0.0138], ["N", 0.1671, 0.167, 0.0124], ["N", 0.3334, 0.5006, 0.0139], ["N", 0.5001, 0.8317, 0.0135], ["N", 0.4983, 0.3321, 0.0143], ["N", 0.6676, 0.6642, 0.0132], ["N", 0.8357, 0.9988, 0.014], ["N", 0.6685, 0.1639, 0.0134], ["N", 0.8346, 0.4994, 0.0145], ["N", 0.0017, 0.8324, 0.0138], ["N", 0.0012, 0.3325, 0.0132], ["Ga", 0.1667, 0.6658, 0.0546], ["Ga", 0.3339, 0.0002, 0.0552], ["Ga", 0.1668, 0.1671, 0.0545], ["Ga", 0.333, 0.5001, 0.0552], ["Ga", 0.5, 0.8331, 0.055], ["Ga", 0.4992, 0.3332, 0.0554], ["Ga", 0.6667, 0.6663, 0.055], ["Ga", 0.8338, 0.0, 0.0552], ["Ga", 0.667, 0.1656, 0.0552], ["Ga", 0.834, 0.5003, 0.0556], ["Ga", 0.0002, 0.8335, 0.0553], ["Ga", 0.0003, 0.3332, 0.0548], ["N", 0.0, 0.5, 0.0689], ["N", 0.1667, 0.8333, 0.0689], ["N", 0.0, 0.0, 0.0689], ["N", 0.1667, 0.3333, 0.0689], ["N", 0.3333, 0.6667, 0.0689], ["N", 0.3333, 0.1667, 0.0689], ["N", 0.5, 0.5, 0.0689], ["N", 0.6667, 0.8333, 0.0689], ["N", 0.5, 0.0, 0.0689], ["N", 0.6667, 0.3333, 0.0689], ["N", 0.8333, 0.6667, 0.0689], ["N", 0.8333, 0.1667, 0.0689], ["Ga", 0.0, 0.5, 0.1106], ["Ga", 0.1667, 0.8333, 0.1106], ["Ga", 0.0, 0.0, 0.1106], ["Ga", 0.1667, 0.3333, 0.1106], ["Ga", 0.3333, 0.6667, 0.1106], ["Ga", 0.3333, 0.1667, 0.1106], ["Ga", 0.5, 0.5, 0.1106], ["Ga", 0.6667, 0.8333, 0.1106], ["Ga", 0.5, 0.0, 0.1106], ["Ga", 0.6667, 0.3333, 0.1106], ["Ga", 0.8333, 0.6667, 0.1106], ["Ga", 0.8333, 0.1667, 0.1106], ["N", 0.1667, 0.6667, 0.1242], ["N", 0.3333, 1.0, 0.1242], ["N", 0.1667, 0.1667, 0.1242], ["N", 0.3333, 0.5, 0.1242], ["N", 0.5, 0.8333, 0.1242], ["N", 0.5, 0.3333, 0.1242], ["N", 0.6667, 0.6667, 0.1242], ["N", 0.8333, 1.0, 0.1242], ["N", 0.6667, 0.1667, 0.1242], ["N", 0.8333, 0.5, 0.1242], ["N", 0.0, 0.8333, 0.1242], ["N", 1.0, 0.3333, 0.1242], ["Ga", 0.1667, 0.6667, 0.1659], ["Ga", 0.3333, 1.0, 0.1659], ["Ga", 0.1667, 0.1667, 0.1659], ["Ga", 0.3333, 0.5, 0.1659], ["Ga", 0.5, 0.8333, 0.1659], ["Ga", 0.5, 0.3333, 0.1659], ["Ga", 0.6667, 0.6667, 0.1659], ["Ga", 0.8333, 1.0, 0.1659], ["Ga", 0.6667, 0.1667, 0.1659], ["Ga", 0.8333, 0.5, 0.1659], ["Ga", 0.0, 0.8333, 0.1659], ["Ga", 1.0, 0.3333, 0.1659], ["N", 0.0, 0.5, 0.1795], ["N", 0.1667, 0.8333, 0.1795], ["N", 0.0, 0.0, 0.1795], ["N", 0.1667, 0.3333, 0.1795], ["N", 0.3333, 0.6667, 0.1795], ["N", 0.3333, 0.1667, 0.1795], ["N", 0.5, 0.5, 0.1795], ["N", 0.6667, 0.8333, 0.1795], ["N", 0.5, 0.0, 0.1795], ["N", 0.6667, 0.3333, 0.1795], ["N", 0.8333, 0.6667, 0.1795], ["N", 0.8333, 0.1667, 0.1795], ["Ga", 0.0, 0.5, 0.2212], ["Ga", 0.1667, 0.8333, 0.2212], ["Ga", 0.0, 0.0, 0.2212], ["Ga", 0.1667, 0.3333, 0.2212], ["Ga", 0.3333, 0.6667, 0.2212], ["Ga", 0.3333, 0.1667, 0.2212], ["Ga", 0.5, 0.5, 0.2212], ["Ga", 0.6667, 0.8333, 0.2212], ["Ga", 0.5, 0.0, 0.2212], ["Ga", 0.6667, 0.3333, 0.2212], ["Ga", 0.8333, 0.6667, 0.2212], ["Ga", 0.8333, 0.1667, 0.2212], ["N", 0.1667, 0.6667, 0.2348], ["N", 0.3333, 1.0, 0.2348], ["N", 0.1667, 0.1667, 0.2348], ["N", 0.3333, 0.5, 0.2348], ["N", 0.5, 0.8333, 0.2348], ["N", 0.5, 0.3333, 0.2348], ["N", 0.6667, 0.6667, 0.2348], ["N", 0.8333, 1.0, 0.2348], ["N", 0.6667, 0.1667, 0.2348], ["N", 0.8333, 0.5, 0.2348], ["N", 0.0, 0.8333, 0.2348], ["N", 1.0, 0.3333, 0.2348], ["H", 0.3333, 1.0, 0.2565], ["H", 0.1667, 0.1667, 0.2565], ["H", 0.3333, 0.5, 0.2565], ["H", 0.5, 0.8333, 0.2565], ["H", 0.6667, 0.6667, 0.2565], ["H", 0.6667, 0.1667, 0.2565], ["H", 0.8333, 0.5, 0.2565], ["H", 0.0, 0.8333, 0.2565], ["H", 1.0, 0.3333, 0.2565], ["N", 0.7423, 0.8564, 0.6882], ["O", 0.6064, 0.1827, 0.696], ["O", 0.8698, 0.9214, 0.8564], ["O", 0.7208, 0.9857, 0.734], ["O", 0.9626, 0.4639, 0.9597], ["O", 0.2323, 0.6099, 0.849], ["Hf", 0.6947, 0.9942, 0.6619], ["O", 0.9903, 0.9719, 0.9602], ["N", 0.022, 0.1234, 0.7987], ["O", 0.1732, 0.8324, 0.9599], ["Hf", 0.401, 0.786, 0.8284], ["N", 0.779, 0.1527, 0.8422], ["Sn", 0.3471, 0.8398, 0.9411], ["O", 0.0953, 0.0804, 0.6914], ["O", 0.5089, 0.4406, 0.7707], ["Hf", 0.7321, 0.1768, 0.7297], ["Hf", 0.6695, 0.6771, 0.6591], ["O", 0.8373, 0.1669, 0.6367], ["Hf", 0.0092, 0.3311, 0.9353], ["Sn", 0.0168, 0.2759, 0.7727], ["Sn", 0.7825, 0.3029, 0.8692], ["O", 0.2459, 0.6719, 0.6964], ["O", 0.2614, 0.0121, 0.7554], ["O", 0.9438, 0.8616, 0.7405], ["O", 0.2277, 0.7394, 0.7998], ["O", 0.9751, 0.4872, 0.6376], ["O", 0.15, 0.3612, 0.635], ["N", 0.1616, 0.3952, 0.6893], ["O", 0.848, 0.3395, 0.9097], ["Sn", 0.1146, 0.5151, 0.7212], ["O", 0.4946, 0.9222, 0.7946], ["N", 0.1163, 0.2551, 0.8582], ["N", 0.3273, 0.1493, 0.64], ["O", 0.6964, 0.9548, 0.9045], ["O", 0.9439, 0.458, 0.6912], ["O", 0.4038, 0.7355, 0.7473], ["Sn", 0.8146, 0.4845, 0.9367], ["Hf", 0.0497, 0.5916, 0.8199], ["Hf", 0.3504, 0.5186, 0.9292], ["O", 0.6756, 0.8443, 0.6349], ["N", 0.2947, 0.8014, 0.9005], ["O", 0.1175, 0.6818, 0.7458], ["Hf", 0.3078, 0.816, 0.6683], ["O", 0.8589, 0.1575, 0.9606], ["Sn", 0.6521, 0.1081, 0.8076], ["O", 0.4975, 0.9947, 0.9604], ["O", 0.9566, 0.4759, 0.8571], ["O", 0.8198, 0.6567, 0.6365], ["Sn", 0.9044, 0.9898, 0.7135], ["Sn", 0.9127, 0.5908, 0.6666], ["O", 0.5096, 0.8802, 0.6847], ["Hf", 0.6636, 0.4048, 0.7794], ["Sn", 0.5661, 0.7974, 0.7173], ["Sn", 0.117, 0.6095, 0.8875], ["O", 0.4025, 0.9568, 0.845], ["N", 0.2169, 0.4279, 0.7489], ["Hf", 0.3261, 0.8533, 0.7637], ["N", 0.3599, 0.3409, 0.9083], ["Hf", 0.558, 0.4592, 0.8775], ["O", 0.5005, 0.5998, 0.6925], ["N", 0.6449, 0.451, 0.9153], ["Hf", 0.1496, 0.9864, 0.6599], ["Sn", 0.2608, 0.9242, 0.8731], ["O", 0.5883, 0.6602, 0.7431], ["Hf", 0.8215, 0.9834, 0.937], ["Sn", 0.1712, 0.1895, 0.8944], ["Sn", 0.4242, 0.1308, 0.7241], ["Sn", 0.0115, 0.8286, 0.9377], ["Sn", 0.9811, 0.3269, 0.6624], ["N", 0.166, 0.4839, 0.9097], ["O", 0.9742, 0.6568, 0.9108], ["O", 0.0052, 0.9769, 0.6352], ["O", 0.1751, 0.3692, 0.9597], ["O", 0.8669, 0.6626, 0.9614], ["O", 0.3246, 0.6728, 0.6398], ["O", 0.8823, 0.5405, 0.7939], ["N", 0.4944, 0.5275, 0.6385], ["O", 0.6836, 0.845, 0.9619], ["O", 0.3824, 0.5979, 0.8066], ["Hf", 0.5068, 0.1754, 0.6578], ["O", 0.4682, 0.4834, 0.9614], ["O", 0.845, 0.1548, 0.691], ["O", 0.769, 0.5551, 0.7454], ["O", 0.729, 0.6525, 0.8676], ["O", 0.0008, 0.1602, 0.9154], ["O", 0.031, 0.8329, 0.7912], ["O", 0.0601, 0.777, 0.679], ["O", 0.5046, 0.6313, 0.9004], ["O", 0.5917, 0.2442, 0.8044], ["O", 0.6566, 0.3257, 0.6367], ["O", 0.4169, 0.439, 0.8479], ["Sn", 0.208, 0.2721, 0.7157], ["O", 0.7878, 0.1793, 0.7754], ["Sn", 0.0756, 0.0104, 0.7708], ["Sn", 0.486, 0.3266, 0.9415], ["N", 0.0439, 0.1422, 0.7421], ["O", 0.3415, 0.1607, 0.9607], ["O", 0.5698, 0.8154, 0.8466], ["O", 0.6609, 0.343, 0.9639], ["O", 0.8619, 0.8347, 0.9118], ["Sn", 0.3243, 0.504, 0.6593], ["Hf", 0.5935, 0.5, 0.7205], ["Hf", 0.6604, 0.7978, 0.8803], ["O", 0.2084, 0.8519, 0.6352], ["O", 0.6244, 0.2894, 0.7445], ["O", 0.6288, 0.3361, 0.8613], ["O", 0.3321, 0.0042, 0.687], ["N", 0.4072, 0.3022, 0.7128], ["N", 0.1325, 0.9804, 0.8943], ["Sn", 0.4078, 0.5591, 0.767], ["O", 0.3469, 0.6728, 0.9585], ["N", 0.0832, 0.7491, 0.8551], ["Sn", 0.9522, 0.697, 0.7593], ["O", 0.7276, 0.5599, 0.6869], ["Sn", 0.9422, 0.1093, 0.8385], ["Sn", 0.9368, 0.7932, 0.8736], ["Sn", 0.2454, 0.4359, 0.8362], ["O", 0.493, 0.0119, 0.7415], ["O", 0.5246, 0.015, 0.6391], ["O", 0.0811, 0.4219, 0.8075], ["O", 0.94, 0.3469, 0.74]]}, "definitions": "The barrier for holes is the channel's valence edge less the insulator's, and that for electrons is the insulator's conduction edge less the channel's. By our own rule, the glass's valence edge passes over one filled level for every 20 anions, which in oxides usually puts it 0.2 to 0.7 eV under the highest, and with nitrogen can put it further. Its conduction edge passes over up to as many empty levels that are spread over fewer than ten atoms.", "notes_on_the_results": {"known_limit": "Against 12 measured cases on GaN and SiC, ten of this method's conduction edges were within about 0.8 eV, as often high as low. MgO's was about 3 eV too low, and that of an oxide of Al and Ti 1.5 eV too high. So a change in the barrier for electrons between insulators was no better than predicting none. "}, "run_times": ["r²SCAN and HSE06 on the channel's crystal (4 atoms): 11 s on 16 vCPUs (Intel Xeon).", "melt, quench and vibrations of the glass with PET-MAD, 6 runs (107 atoms): 2,401 to 2,571 s each on 4 vCPUs (AMD EPYC).", "r²SCAN relaxation of the glass in the DFT code, 6 runs (107 atoms): 187 to 703 s each on 16 vCPUs (Intel Xeon).", "levels of the glass in the DFT code, once with HSE06 and twice with dielectric-dependent PBE0, 6 runs (107 atoms): 375 to 945 s each on 16 vCPUs (AMD EPYC, Intel Xeon).", "melt and quench of the insulator on the channel with PET-MAD, 10 runs (289 atoms): 753 to 5,205 s each on 16 vCPUs (AMD EPYC, Intel Xeon).", "r²SCAN relaxation of the stack in the DFT code, 10 runs (379 atoms): 431 to 2,331 s each on 16 vCPUs (AMD EPYC, Intel Xeon)."]}